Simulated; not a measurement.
{"material": "amorphous Sb₃₄Ge₁₂Se₅₄", "family": "infrared chalcogenide glasses", "design": {"base": "Se", "second": "Sb", "second_percent": 34, "third": "Ge", "third_percent": 12, "fourth": null, "fourth_percent": 0}, "nominal_atomic_percent": {"Ge": 12.0, "Sb": 34.0, "Se": 54.0}, "method": "One cell of this glass, which learned potentials quenched from the melt and DFT then relaxed. One cell's values scatter about the glass's. The melts were cooled under a load, which was chosen to bring six trial glasses near their measured densities. So fast a quench leaves more disorder than a real glass has, and the composition may really crystallise or unmix. VASP then calculated the cells in r²SCAN+rVV10 at one k-point, without spin. A learned potential proposes how the ions follow a strain or a field, and directions in which it slides are pinned. That can leave one cell's modulus a fifth too high. The moduli are Voigt's averages, an upper bound. Neighbours are counted within 0.4 Å of the sum of their covalent radii but not across four-membered rings, and their means are over the atoms. The mean bond length averages each kind of bond's median. The formation energy is from the elements' crystals and molecules, with no correction. The electrons' responses are plain r²SCAN's. The spectrum is of independent electrons on a finer mesh, with the empty bands raised by HSE06's shift. Tauc's line is fitted where α is 100,000 to 400,000 per cm. The index is at 1550 nm, from that spectrum alone. The index leaves out the defects' absorption, below the Tauc gap or under 0.25 eV in r²SCAN. A nearly gapless cell's index can be a fifth from the others'.", "check_against_measurements": {"summary": "Against measurements on chalcogenide films and glasses, this method's mean error, and its root-mean-square error in a change, were: density 3% low and 4% (32 cases, and 1 with no value); Young's modulus 14% low and 20% (32 cases); index 7% high and 11% (18 cases); dielectric constant κ 4% high and 24% (8 cases, and 2 with no value); Tauc gap 22% low and 29% (27 cases). Over amorphous materials of all sorts, they were 1% high and 2% for 50 bond lengths, and 1% high and 13% for 53 coordination numbers. Between like materials the Tauc gap did no better than predicting no change. There were too few cases to judge dielectric constant κ. No formation energy or thermal conductivity was compared.", "properties": {"density": {"bar": "met", "least_change_taken_as_resolved": "10%"}, "Young's modulus": {"bar": "missed, with an error in a change of 20%, against a bar of 13% and 44% for predicting no change", "least_change_taken_as_resolved": "22%"}, "refractive index": {"bar": "missed, with an error in a change of 11%, against a bar of 3.5% and 22% for predicting no change", "least_change_taken_as_resolved": "13%"}, "mean bond length": {"bar": "missed, with an error in a change of 2.7% among films, against a bar of 2% and 22% for predicting no change", "least_change_taken_as_resolved": "4%"}, "mean coordination number": {"bar": "missed, with an error in a change of 13% (15% among films), against a bar of 10% and 69% for predicting no change", "least_change_taken_as_resolved": "17%"}}, "failed": {"Tauc gap, between like materials": "an error in a change of 29%, against a bar of 9% and 24% for predicting no change"}}, "atoms_in_the_cell": {"Ge": 12, "Sb": 34, "Se": 54}, "density_g_per_cm3": 5.019, "youngs_modulus_gpa": 17.118, "mean_coordination": 2.68, "mean_bond_length_angstrom": 2.6, "formation_energy_ev_per_atom": -0.149, "static_dielectric_constant": 21.952, "refractive_index": 3.233, "tauc_gap_ev": 1.285, "bulk_modulus_gpa": 15.106, "shear_modulus_gpa": 6.528, "electronic_dielectric_constant": 10.174, "hse06_gap_between_levels_at_gamma_ev": 1.441, "failures": [], "structure_from_the_learned_potential": {"cubic_cell_side_angstrom": 14.425, "positions_angstrom": {"Ge": [[1.933, 10.505, 9.487], [8.902, 12.664, 13.239], [5.328, 11.067, 13.452], [6.866, 14.263, 4.707], [13.876, 12.887, 10.072], [1.043, 1.957, 4.015], [8.195, 5.414, 1.971], [4.996, 6.835, 10.024], [5.547, 10.272, 10.005], [9.009, 11.84, 2.904], [1.623, 1.362, 1.661], [13.801, 14.256, 6.772]], "Sb": [[9.69, 4.896, 6.571], [4.991, 5.992, 4.217], [13.123, 5.759, 5.343], [9.77, 2.52, 12.154], [14.111, 8.544, 12.601], [12.182, 1.78, 7.668], [10.964, 14.314, 9.58], [4.786, 13.482, 12.513], [10.224, 3.901, 1.085], [3.517, 9.492, 6.016], [0.353, 4.97, 0.16], [9.225, 12.247, 6.364], [6.724, 9.118, 2.499], [13.689, 12.869, 3.475], [8.13, 1.75, 1.007], [4.269, 13.007, 2.324], [7.114, 4.121, 8.905], [6.083, 0.087, 8.095], [0.021, 8.047, 7.832], [3.024, 4.942, 11.611], [10.55, 8.7, 0.04], [12.598, 12.291, 0.068], [3.201, 3.421, 9.141], [7.384, 13.842, 11.259], [14.237, 2.381, 9.711], [0.371, 5.819, 10.78], [3.594, 2.843, 0.715], [4.846, 7.093, 1.506], [10.62, 6.786, 9.676], [13.086, 8.784, 3.04], [4.476, 2.619, 5.565], [1.548, 8.62, 2.952], [8.245, 8.131, 12.802], [12.298, 0.915, 2.533]], "Se": [[7.011, 5.619, 10.951], [12.014, 5.038, 7.737], [3.917, 11.833, 9.228], [9.524, 10.248, 4.819], [2.138, 7.424, 5.227], [1.885, 13.442, 1.363], [2.227, 4.683, 1.956], [5.958, 8.337, 4.996], [6.008, 8.552, 8.523], [11.436, 11.49, 2.296], [0.727, 10.551, 7.438], [6.442, 5.418, 0.371], [10.817, 5.321, 4.279], [7.315, 4.773, 4.082], [7.675, 10.649, 14.083], [12.88, 0.18, 11.418], [3.933, 0.301, 6.672], [13.218, 2.616, 4.236], [5.653, 2.203, 9.931], [9.75, 14.134, 0.537], [9.493, 2.979, 9.669], [1.987, 3.478, 5.524], [4.142, 10.655, 1.031], [11.973, 11.942, 9.056], [0.715, 4.696, 8.416], [13.902, 1.631, 0.584], [4.625, 1.732, 3.148], [9.415, 13.916, 4.322], [14.166, 10.198, 0.307], [12.569, 12.441, 5.803], [12.572, 8.318, 5.672], [9.743, 4.888, 13.154], [0.977, 13.785, 8.517], [4.492, 5.39, 7.995], [9.004, 7.684, 2.301], [12.128, 7.001, 13.247], [13.987, 6.361, 2.627], [1.786, 3.093, 13.01], [9.437, 8.957, 10.713], [5.564, 14.309, 0.435], [12.488, 8.672, 9.475], [1.558, 7.194, 13.845], [2.176, 8.197, 9.748], [7.316, 2.11, 12.997], [10.923, 11.388, 12.687], [7.576, 11.504, 10.08], [2.569, 10.905, 4.092], [6.611, 12.227, 6.255], [4.721, 9.269, 12.033], [7.578, 1.459, 6.524], [1.138, 14.211, 5.068], [9.073, 7.189, 7.588], [0.826, 11.502, 11.382], [13.036, 3.939, 11.387]]}}, "structure_relaxed_by_dft": {"cubic_cell_side_angstrom": 14.532, "positions_angstrom": {"Ge": [[1.855, 10.711, 9.648], [9.289, 12.789, 12.962], [5.476, 11.081, 13.508], [7.182, 0.36, 4.947], [13.734, 13.081, 10.024], [1.105, 1.981, 3.897], [8.073, 5.459, 2.092], [4.988, 6.859, 10.04], [5.552, 10.331, 10.066], [9.166, 12.148, 2.677], [1.627, 1.241, 1.546], [13.855, 14.394, 6.679]], "Sb": [[9.714, 5.143, 6.734], [4.966, 6.102, 4.436], [13.201, 5.65, 5.576], [9.817, 2.658, 12.402], [14.211, 8.698, 12.816], [12.285, 1.878, 7.563], [10.778, 0.065, 9.385], [4.766, 13.495, 12.675], [10.137, 3.96, 1.233], [3.367, 9.671, 6.122], [0.446, 4.934, 0.155], [9.346, 12.513, 6.178], [6.697, 9.144, 2.593], [13.843, 12.983, 3.404], [8.183, 1.662, 1.043], [4.272, 12.915, 2.298], [7.175, 4.111, 9.024], [6.149, 0.019, 8.246], [0.013, 8.101, 8.226], [2.968, 4.931, 11.617], [10.954, 8.832, 0.039], [13.06, 12.064, 14.487], [3.263, 3.314, 9.181], [7.331, 14.006, 11.484], [14.253, 2.298, 9.747], [0.332, 5.767, 10.633], [3.656, 2.735, 0.684], [4.748, 7.126, 1.695], [10.615, 7.095, 9.852], [13.129, 8.701, 3.318], [4.548, 2.624, 5.44], [1.463, 8.5, 3.102], [8.441, 8.427, 13.081], [12.417, 0.896, 2.429]], "Se": [[7.037, 5.717, 10.987], [12.02, 5.103, 7.971], [3.879, 11.961, 9.465], [9.648, 10.52, 4.64], [2.096, 7.48, 5.461], [1.898, 13.407, 1.332], [2.327, 4.562, 1.976], [5.951, 8.481, 5.075], [5.881, 8.631, 8.507], [11.618, 11.575, 2.148], [0.738, 10.567, 7.528], [6.278, 5.441, 0.517], [10.891, 5.359, 4.429], [7.235, 4.768, 4.211], [7.887, 10.888, 14.092], [12.644, 0.253, 11.339], [4.056, 0.423, 6.7], [13.368, 2.66, 4.074], [5.666, 2.199, 10.024], [9.828, 14.255, 0.352], [9.559, 3.092, 9.915], [2.086, 3.489, 5.44], [4.183, 10.637, 0.92], [11.839, 12.181, 8.98], [0.751, 4.486, 8.367], [14.021, 1.466, 0.442], [4.568, 1.55, 3.079], [9.611, 14.249, 4.171], [0.161, 10.108, 0.505], [12.651, 12.553, 5.709], [12.713, 8.211, 5.906], [9.701, 5.009, 13.423], [0.838, 13.902, 8.502], [4.507, 5.336, 8.027], [8.869, 7.701, 2.374], [12.352, 6.96, 13.421], [14.125, 6.33, 2.817], [1.772, 3.084, 13.028], [9.288, 9.201, 10.795], [5.627, 14.263, 0.472], [12.552, 8.909, 9.705], [1.636, 7.02, 13.763], [2.112, 8.459, 10.129], [7.347, 2.158, 13.174], [11.793, 10.593, 12.773], [7.468, 11.713, 10.056], [2.485, 10.919, 4.082], [6.719, 12.606, 5.947], [4.94, 9.215, 12.121], [8.098, 1.301, 7.126], [1.137, 14.343, 5.037], [9.252, 7.523, 7.65], [0.567, 11.756, 11.419], [13.126, 3.99, 11.403]]}}, "run_times": ["melt and quench on a learned NEP in LAMMPS, and an anneal on PET-MAD-S 1.6, 6 runs (100 atoms): 681 to 696 s each on 4 vCPUs (Intel Xeon).", "r²SCAN+rVV10 relaxation in VASP, 6 runs (100 atoms): 671 to 1,450 s each on 16 vCPUs (AMD EPYC, Intel Xeon).", "r²SCAN response to a field in VASP, 4 runs (100 atoms): 2,290 to 5,908 s each on 16 vCPUs (AMD EPYC, Intel Xeon).", "r²SCAN+rVV10 force constants in VASP, 3 runs (100 atoms): 483 to 541 s each on 16 vCPUs (AMD EPYC, Intel Xeon).", "r²SCAN+rVV10 elastic constants in VASP, 6 runs (100 atoms): 684 to 1,117 s each on 16 vCPUs (AMD EPYC, Intel Xeon).", "HSE06 levels in VASP, 4 runs (100 atoms): 146 to 327 s each on 16 vCPUs (AMD EPYC, Intel Xeon).", "r²SCAN optical spectrum in VASP, 4 runs (100 atoms): 395 to 557 s each on 16 vCPUs (AMD EPYC, Intel Xeon)."]}